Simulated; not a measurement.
{"formula": "DyUSe4", "space_group": "C2/m", "property": "refractive index and optical absorption", "method": {"name": "r²SCAN+rVV10 by independent particles, moved to HSE06's gap, without excitons, local fields, phonons or spin–orbit coupling", "program": "our DFT code", "known_error": "We have no test on magnets or with 4f electrons held in the core, and in our tests on 54 other crystals with direct gaps over 1.2 eV, it missed the refractive index measured below the gap by 3% on average."}, "notes": ["Spin–orbit coupling, which is left out, splits a partly filled f shell, and may change the gap and this spectrum markedly.", "The onsets share the error of HSE06's gap. We have no test on such magnets, and in our tests on four magnetic dioxides of actinides HSE06 missed the measured gap by 0.3 eV on average.", "The remaining notes are on the crystal's structure and ground state.", "Dy is calculated as trivalent, with its 4f electrons held in the core, so their moment and levels are left out. Its PAW file is pslibrary's, regenerated with an added f projector that was set by agreement with VASP.", "A partly filled 5f shell has several states in r²SCAN, and a calculation can end in one that is up to 0.1 eV per atom above the lowest, with another gap and another ranking of the magnetic orders.", "The ground state's moments on uranium are the spins alone, without the orbital moments that spin–orbit coupling brings. The real moments on uranium, and their order, may be quite different, or they may vanish.", "r²SCAN puts the filled 5f levels of uranium too high and the empty ones too low, so the real gap may be much wider than r²SCAN's.", "With spin–orbit coupling a gap in r²SCAN+rVV10 is usually too narrow, so it needn't be nearer the real one than the gap without.", "The ground state's values with spin–orbit coupling are our DFT code's without it, plus the changes that VASP finds in r²SCAN, since our DFT code can't add it with our PAW files that hold 4f electrons in the core.", "r²SCAN+rVV10 can choose the wrong magnetic order, or give one to a crystal that really has none."], "caution": "Some of these results are doubtful; see the notes after them.", "values": {"refractive_index_at_long_wavelengths": 2.72, "electronic_permittivity": 7.41, "refractive_index_at_589_nm": 3.4, "refractive_index_at_589_nm_by_polarisation": {"at 4° from a": 2.96, "along b": 3.48, "nearly perpendicular to the ab plane": 3.72}, "birefringence_at_long_wavelengths": 0.368, "birefringence_at_589_nm": 0.756, "abbe_number": null, "onset_of_direct_absorption_at_1_per_μm_eV": 1.84, "onset_above_band_gap_eV": 0.16, "onset_of_direct_absorption_at_10_per_μm_eV": 2.28, "direct_absorption_at_589_nm_per_μm": 4.9, "efficiency_of_an_ideal_solar_cell_0.5_μm_thick_by_direct_absorption_percent": 23.5}, "structure": {"cell": {"a": 12.496, "b": 4.144, "c": 7.032, "beta": 101.15}, "sites": [["Dy", "2a", 0, 0, 0], ["U", "2d", 0, 0.5, 0.5], ["Se", "4i", 0.1228, 0, 0.3871], ["Se", "4i", 0.3773, 0, 0.136]], "relaxed_in": "r²SCAN+rVV10", "starting_structure": "a calculated one from the Alexandria database"}, "ground_state": {"method": "r²SCAN+rVV10", "program": "our DFT code", "energy_above_hull_meV_per_atom": 65, "magnetic_order_without_4f_moments": "antiferromagnetic"}, "notes_on_the_results": {"notes": ["Every transition is moved up by 0.68 eV, which makes the least direct gap 1.74 eV, as in HSE06. The band gap in HSE06 is 1.69 eV, and without phonons nothing is absorbed between the two.", "The transition across r²SCAN+rVV10's least direct gap is forbidden or nearly so: its Kane energy 2|p|²/m is under 0.01 eV. The first transition at that point whose mean Kane energy is 1 eV or more lies 2.35 eV higher.", "Some polarisation reaches 1 per μm at 1.82 eV, and at 2.09 eV all of them do, a spread of 0.26 eV. The first polarisation lies at 19° from c and the last at 3° from b, 86° apart.", "Up to 9 eV, the mean ε₂, smoothed by 0.1 eV, has peaks of 7.6 at 4.2 eV, 8.0 at 4.8 eV, 6.5 at 6.8 eV and 6.9 at 7.9 eV.", "Light of 589 nm lies above the direct gap, so the index there is the real part of a complex one, which we haven't tested and which can change fast with the wavelength. The mean index rises by 0.1383 from 656 to 486 nm, for an Abbe number of 17.4, which doesn't count, since the crystal absorbs at or near those wavelengths.", "Sunlight (AM1.5G) offers 22.9 mA/cm² above the band gap of 1.69 eV, of which a film 500 nm thick on a mirror, with no reflection at its front, absorbs 18.5 by direct transitions. With only the radiative loss of a perfect absorber with that gap, a film's efficiency would be 23.5%.", "In a magnet one shift for all transitions is crude, and those within an ion's own shell, which colour many such crystals, are missing. Local fields would lower the index and the absorption most for light polarised perpendicular to its layers. In our tests on four layered semiconductors, that index less the one within the layers was 0.2 to 0.6 too high, so a large birefringence may be half the real one, and a small one many times too small or of the wrong sign. With uranium, spin–orbit coupling could lower the edge by anything from almost nothing to about 1.2 eV, and no value from this spectrum is corrected for that. If p, d or f levels of uranium form a band edge, spin–orbit coupling mixes them, which can brighten a weak or forbidden transition, though not one that parity forbids, and can shrink the spread between polarisations. The 4f electrons of Dy are held in the core, so every transition from or to them is missing, and the real crystal can absorb light below these onsets. r²SCAN+rVV10 misplaces the f levels of uranium, so the transitions from or to them are unreliable.", "The remaining notes are on the crystal's structure and ground state.", "The ground state's band edges weren't searched for again with spin–orbit coupling, so its gap with that may be too wide."]}, "run_times": {"this_property": ["Our DFT code, HSE06 single point with band energies, 2 runs (12 atoms, 24 k-points, bands at 8 k-points, spin-polarised): 27 to 28 min each on 16 vCPUs (Intel Xeon).", "Our DFT code, PBEsol+U single point, 2 runs (12 atoms, 12 k-points, spin-polarised): 19 to 38 s each on 4 vCPUs (Intel Xeon).", "Our DFT code, PBEsol+U search for the lowest filling of the orbitals (12 atoms, 12 k-points, spin-polarised, light settings): 34 s on 4 vCPUs (Intel Xeon).", "Our DFT code, r²SCAN+rVV10 single point with independent-particle optics, 2 runs (12 atoms, 144 k-points, spin-polarised): 2.0 min (1 k-point for the optics, 54 empty bands) and 34 min (97 empty bands, k·p interpolation between the k-points) on 16 vCPUs (Intel Xeon).", "Together these used 24 vCPU-hours."]}}